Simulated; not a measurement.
{"formula": "K2ZnSn2Se6", "space_group": "P4/ncc", "property": "relaxed structure and ground state", "method": {"name": "PBE", "program": "dft", "in_general": "The crystal is relaxed with density functional theory in a plane-wave PAW code, using PBE, a GGA functional, with spin. DFT starts from a learned potential's guess (PET-MAD or PET-OMat) where that lies near the starting structure, and from the starting structure too where the guess goes far. A few collinear magnetic orders are tried wherever a moment survives, and the relaxation keeps the starting symmetry unless such an order lowers it. All this is at 0 K, for perfectly ordered crystals, without zero-point energy, spin–orbit coupling, a Hubbard U or long-range dispersion forces."}, "values": {"volume_Å3_per_atom": 32.37, "density_g_per_cm3": 3.99, "formation_energy_eV_per_atom": -0.733, "band_gap_eV": 1.55, "least_direct_gap_eV": 1.59, "magnetic_order": "none"}, "structure": {"origin_choice": 2, "cell": {"a": 8.465, "c": 19.877}, "sites": [["K", "4c", 0.25, 0.25, 0.0326], ["K", "4c", 0.25, 0.25, 0.3239], ["Zn", "4b", 0.75, 0.25, 0], ["Sn", "8e", 0.75, 0.25, 0.1614], ["Se", "8f", 0.0885, 0.9115, 0.25], ["Se", "16g", 0.0742, 0.5985, 0.0807]], "relaxed_in": "PBE", "starting_structure": "a measured one from the Crystallography Open Database", "before_relaxation": {"space_group": "P4/ncc", "origin_choice": 2, "cell": {"a": 8.151, "c": 19.57}, "sites": [["K", "4c", 0.25, 0.25, 0.0252], ["K", "4c", 0.25, 0.25, 0.3234], ["Zn", "4b", 0.75, 0.25, 0], ["Sn", "8e", 0.75, 0.25, 0.1617], ["Se", "8f", 0.0853, 0.9147, 0.25], ["Se", "16g", 0.0711, 0.5924, 0.0815]]}}, "measured": ["Measured at an unlisted temperature: a = 8.151 Å and c = 19.570 Å (Zhou et al., Dalton Transactions, 2016; COD 7038846). The relaxed volume is 9.5% larger. In the measured cell, the relaxed fractional coordinates put every atom within 0.15 Å of its measured place."], "notes_on_the_results": {"notes": ["Relaxed K₂ZnSn₂Se₆: space group P4/ncc, 44 atoms in the primitive cell, 32.37 Å³ per atom, 3.99 g/cm³", "Neighbours: K1 has 8 Se (4 at 3.44 and 4 at 3.77 Å). K2 has 8 Se (4 at 3.50 and 4 at 3.57 Å). Zn has 4 Se at 2.54 Å [ZnSe₄ tetrahedron, angles 102 to 114°]. Sn has 4 Se (2 at 2.54 and 2 at 2.62 Å) [SnSe₄ tetrahedron, angles 95 to 118°]. Se1 has 2 Sn at 2.62 Å (85° apart) and 2 K at 3.50 Å. Se2 has 1 Sn at 2.54 Å, 1 Zn at 2.54 Å (Sn–Se–Zn 78°) and 3 K (1 at 3.44, 1 at 3.57 and 1 at 3.77 Å). The shortest Zn–Sn distance is 3.21 Å and Sn–Sn 3.52 Å.", "Formation energy: −0.733 eV per atom, from bcc K (space group Im-3m), hcp Zn (space group P6_3/mmc), grey Sn (space group Fd-3m) and trigonal Se (space group P3_121).", "Magnetism: no moments survive from a start with parallel spins.", "Band gap (PBE): 1.55 eV, indirect, from a point near k = (0.25, 0.25, 0) to Γ. At their nearest, the two edges' k-points lie 0.26 Å⁻¹ apart. The least direct gap is 1.59 eV, at Γ. Here k is in the reciprocal axes of the conventional cell."]}, "run_times": {"this_calculation": ["The learned potential PET-MAD, first guess at the structure, which DFT may not use (44 atoms): 12 s on 4 vCPUs (Intel Xeon).", "PBE single point (44 atoms, 8 k-points, spin-polarised): 72 s on 4 vCPUs (AMD EPYC).", "PBE single point (44 atoms, 32 k-points): 25 s on 16 vCPUs (Intel Xeon).", "PBE relaxation (44 atoms, 8 k-points, 6 steps): 46 s on 16 vCPUs (Intel Xeon).", "PBE single point with band energies, 2 runs (44 atoms, 8 k-points): 39 s (bands at 47 k-points) and 62 s (bands at 34 k-points) on 16 vCPUs (AMD EPYC).", "Together these used 51 vCPU-minutes."]}}